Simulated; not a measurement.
{"formula": "SrBe3O4", "space_group": "P-62c", "property": "point defect", "of": {"defect": "Pr on Sr's site"}, "method": {"name": "r²SCAN supercell at one k-point, searched from several starting structures in PBEsol, relaxed in VASP, given its energies by single points in our DFT code, corrected for its size, and set against HSE06's band edges, with the 4f electrons of Pr held in the core, as many as Pr³⁺ has", "program": "VASP 6.6.1 for the supercells' structures, with our DFT code for their energies, our DFT code for the band edges and the permittivity, and pydefect 0.10.1 for the correction", "known_error": "This sort of defect wasn't checked systematically, but donors' levels deeper than 0.1 eV were 0.4 eV from measured ones on average, and anion vacancies' 0.6 eV; any level at which the 4f shell of Pr gains or loses an electron is missing, and so is any charge that needs one; formation energies were 0.5 eV off for Schottky and Frenkel pairs, nearly all in halides, and a like calculation of neutral oxygen vacancies was 0.8 eV off. All those tests but the oxygen vacancies' had VASP's energies for the supercells, and not our DFT code's. The cells weren't relaxed again in our DFT code, which would usually change the energies only slightly."}, "notes": ["Charges from +1 to −1 were calculated, in a supercell of 112 atoms whose images lie 10.0 Å apart. There, at one mean-value k-point, away from Γ, VASP relaxed eleven defect structures with PBEsol, and then, with r²SCAN, the best at each charge that the defect held. A relaxation stops, often at its first step in the second functional, once it is predicted to gain under 4 meV more in the first or 8 meV in the second, and that gain is counted. One that runs out of steps may have up to 50 meV left. The size correction (after Kumagai and Oba) uses a static permittivity of 8.0 to 8.8 by axis.", "The competing phases have Pr only as trivalent, so a real phase with another valence could raise the defect's least cost.", "The 4f electrons of Pr are held in the core, so any band edge, level or trapping that they would bring is left out.", "The remaining notes are on the crystal's structure and ground state.", "The gap in r²SCAN is typically 20 to 30% too narrow, by our tests."], "caution": "Some of these results are doubtful; see the notes after them.", "values": {"host_band_gap_eV": 5.72, "stable_charges": [1, 0], "further_charges_may_be_stable": true, "transition_levels": [{"charges": "+1/0", "above_valence_band_eV": null, "below_conduction_band_eV": null}], "formation_energy_with_fermi_level_at_valence_band_top_eV": {"+1": -3.9, "0": null, "-1": 6.55}, "formation_energy_with_fermi_level_in_mid_gap_eV": -1.04, "growth_for_these_energies": {"favours_the_defect": "most", "chemical_potentials_from_elements_at_0_K_eV": {"Pr": -0.18, "Sr": -0.25}, "in_equilibrium_with": ["solid BeO from the Materials Project", "solid PrBe₁₃ from the Materials Project", "solid Pr₂O₃ from the Materials Project"]}, "unpaired_electrons_outside_4f_shells": {"+1": 0, "0": 1}}, "structure": {"cell": {"a": 4.587, "c": 8.917}, "sites": [["Sr", "2c", "1/3", "2/3", 0.25], ["Be", "2a", 0, 0, 0], ["Be", "4f", "1/3", "2/3", 0.5711], ["O", "2d", "2/3", "1/3", 0.25], ["O", "6g", 0.3344, 0, 0]], "relaxed_in": "r²SCAN", "starting_structure": "a measured one from the Crystallography Open Database"}, "ground_state": {"method": "r²SCAN", "program": "our DFT code", "energy_above_hull_meV_per_atom": 0, "magnetic_order": "none"}, "notes_on_the_results": {"notes": ["Aligned by the mean electrostatic potential, HSE06's valence-band top lies 0.81 eV below r²SCAN's, and its conduction-band bottom 0.27 eV above r²SCAN's, whose gap is 4.65 eV with the supercell's settings. Unless it is said below, a deep level stays put while those edges move, so its depth changes by that edge's shift.", "The formation energies and levels are from single points in our DFT code with r²SCAN, at the same k-point, on the structures that VASP relaxed: the perfect cell's and the defect's at charges of +1, 0 and −1, and also as the trapped electron distorts it. The elements' energies are our DFT code's too, as the chemical potentials are. The structures, the spins, the orbitals that decide which states count and the relaxation that follows a capture are VASP's. So are r²SCAN's own gap and band edges above. Our DFT code holds the 4f electrons of Pr in the core too, with an f projector that was set by agreement with VASP.", "It isn't known whether the defect can turn negative.", "At a charge of +1, it has 9 O at 2.48 to 2.67 Å and 8 Be at 2.87 to 3.09 Å, where Sr had 9 O at 2.65 to 2.70 Å and 8 Be at 2.86 to 3.09 Å. At a charge of 0 the defect has the localised electron. 40% of its orbital is on one Pr. The Pr's 9 bonds to O, of 2.48 to 2.67 Å, change by between −0.09 and +0.42 Å. The Pr moves 0.26 Å relative to those neighbours.", "The following capture's numbers are only for information, and aren't settled, since the energy of one of its two charges isn't. At a charge of 0 the defect can capture a hole from the valence-band top, which frees 4.58 eV. The atoms then move, by 3.5 amu^½ Å in mass-weighted distance, and give 1.38 eV to phonons, so the emission peaks at 3.20 eV. Of that relaxation, 0.38 eV is the correction for the cell's size, mostly for the ions' polarisation beyond it. The motion and its forces are only those within the cell. By the forces that set off that motion, the phonons' mean energy is 67 meV, and so the Huang–Rhys factor is 21. That makes the band 0.72 eV wide at half its height in the cold, and 0.77 eV at 300 K. The two states' parabolas cross 1.9 eV up, which is the classical barrier to capture without light. Any error in HSE06's gap passes into these energies.", "At a charge of 0 the electron settles deeply on Pr, whose empty d levels r²SCAN may put far too low, so that charge's energy and levels aren't settled.", "These numbers aren't settled, and are only for information. With the Fermi level at the valence-band top, the formation energy came out at 0.69 eV at a charge of 0. A localised carrier's energy is from an orbital of the distorted cell without it, and moves with its band edge from r²SCAN to HSE06. Counted from the valence-band top, the runs put the level (+1/0) at 4.58 eV.", "O₂ is taken as no richer than at 1000 K and 1 bar, and all else is at 0 K. With the Fermi level less than 3.90 eV above the valence-band top its energy is below zero, so it would form until it had pushed the Fermi level back.", "Only the nearest neighbours are listed, so longer bonds may be left out. HSE06 often makes so wide a gap too narrow, by a few tenths of an eV or, in the widest, by over 2 eV, so levels may lie further from one edge or both than is given, and one just inside the true gap may be missed. The edges' error also passes into the formation energies of charged states, and of those with a shallow or localised carrier."]}, "run_times": {"this_property": ["Our DFT code, r²SCAN single point, 2 runs: 10 s (16 atoms, 75 k-points) and 27 s (112 atoms, 1 k-point) on 4 vCPUs.", "Our DFT code, r²SCAN single point, 4 runs (112 atoms, 1 k-point): from 10 s (charged cell) to 20 s (spin-polarised) on 16 vCPUs (Intel Xeon), summing to 52 s.", "Our DFT code, HSE06 single point with band energies (16 atoms, 48 k-points, bands at 1 k-point): 12 s on 16 vCPUs (AMD EPYC).", "Our DFT code, r²SCAN single point with band energies (16 atoms, 196 k-points, bands at 4 k-points): 14 s on 4 vCPUs (Intel Xeon).", "Our DFT code, r²SCAN DFPT Γ-point phonons, permittivity and Born charges with their ground state (16 atoms, 75 k-points, further k-points of its own for the field's response): 21 s on 16 vCPUs (AMD EPYC).", "pydefect, finite-size charge corrections, 19 runs: 2 to 6 s each on 4 vCPUs (AMD EPYC), summing to 62 s.", "Our DFT code, r²SCAN single point with band energies (16 atoms, 196 k-points, bands at 17 k-points): 12 s on 4 vCPUs (Intel Xeon).", "Its runs, timed or not, include those on the perfect crystal, and any on an element, but not those behind its hull of competing phases."]}}